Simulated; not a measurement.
{"formula": "C24H32N10NiO10", "space_group": "P-1", "property": "Bader charges", "method": {"name": "r²SCAN+rVV10, with Bader's analysis of the density", "program": "our DFT code", "known_error": "In our tests on over 100 crystals, our DFT code's and VASP's mean charges of an element differed by 0.01 e in the median, and by about 0.3 e at most, in perchlorates, where our DFT code's match a calculation with all the electrons."}, "notes": ["Sites are numbered by element in the order of the structure's list, and are given only where an element's atoms differ by 0.05 e or more.", "A Bader charge is not an oxidation state: in a salt it's usually smaller, and in an alloy it also counts how the atoms share the space.", "Our own script averages the atoms' charges, and gives any maximum of the density on a bond between two like atoms of a non-metal or metalloid to those atoms.", "The remaining notes are on the crystal's structure and ground state.", "Without a U, the gap in r²SCAN+rVV10 of a compound with moments on an open d shell can be several times too narrow.", "r²SCAN+rVV10 can choose the wrong magnetic order, or give one to a crystal that really has none."], "caution": "The crystal's structure or ground state is in some doubt; see the notes after the results.", "structure": {"cell": {"a": 8.615, "b": 9.222, "c": 9.736, "alpha": 104.45, "beta": 101.37, "gamma": 107.07}, "sites": [["Ni", "1a", 0, 0, 0], ["C", "2i", 0.0662, 0.5176, 0.3505], ["C", "2i", 0.1174, 0.581, 0.7319], ["C", "2i", 0.1402, 0.6761, 0.3575], ["C", "2i", 0.1658, 0.4518, 0.4265], ["C", "2i", 0.1924, 0.3827, 0.0586], ["C", "2i", 0.2828, 0.8415, 0.099], ["C", "2i", 0.3103, 0.7597, 0.4357], ["C", "2i", 0.3334, 0.5449, 0.5035], ["C", "2i", 0.3336, 0.2344, 0.105], ["C", "2i", 0.3578, 0.0905, 0.1156], ["C", "2i", 0.3613, 0.4774, 0.1054], ["C", "2i", 0.4563, 0.9081, 0.158], ["O", "2i", 0.028, 0.9568, 0.7843], ["O", "2i", 0.1694, 0.7269, 0.7416], ["O", "2i", 0.2077, 0.5111, 0.7848], ["O", "2i", 0.2364, 0.2114, 0.7162], ["O", "2i", 0.2514, 0.1104, 0.4279], ["N", "2i", 0.1758, 0.2311, 0.059], ["N", "2i", 0.2218, 0.9561, 0.0728], ["N", "2i", 0.4071, 0.6958, 0.5071], ["N", "2i", 0.4491, 0.3812, 0.1343], ["N", "2i", 0.5013, 0.0662, 0.1672], ["H", "2i", 0.0822, 0.0752, 0.2933], ["H", "2i", 0.0688, 0.8667, 0.7631], ["H", "2i", 0.0681, 0.7348, 0.3028], ["H", "2i", 0.0839, 0.4147, 0.0242], ["H", "2i", 0.1132, 0.3311, 0.4292], ["H", "2i", 0.1611, 0.1312, 0.7464], ["H", "2i", 0.2008, 0.719, 0.0737], ["H", "2i", 0.2395, 0.1415, 0.5282], ["H", "2i", 0.2091, 0.3084, 0.743], ["H", "2i", 0.3704, 0.8829, 0.441], ["H", "2i", 0.3669, 0.1809, 0.4372], ["H", "2i", 0.3757, 0.8492, 0.7968], ["H", "2i", 0.4116, 0.4967, 0.5662], ["H", "2i", 0.4266, 0.6013, 0.1194], ["H", "2i", 0.4187, 0.5859, 0.835], ["H", "2i", 0.4499, 0.1409, 0.8055]], "relaxed_in": "r²SCAN+rVV10", "starting_structure": "a measured one from the Crystallography Open Database"}, "values": {"mean_charges_e": {"Ni": 1.3, "C": 0.56, "O": -1.27, "N": -1.32, "H": 0.35}, "charges_of_unlike_sites_e": {"C1": -0.03, "C2": 1.74, "C3": -0.02, "C4": -0.02, "C5": 0.48, "C6": 0.47, "C7": 0.55, "C8": 0.55, "C9": 1.1, "C10": 1.1, "C11": 0.4, "C12": 0.37, "N1": -1.28, "N2": -1.28, "N3": -1.32, "N4": -1.37, "N5": -1.36, "H1": 0.65, "H2": 0.64, "H3": 0.08, "H4": 0.06, "H5": 0.09, "H6": 0.62, "H7": 0.07, "H8": 0.63, "H9": 0.63, "H10": 0.09, "H11": 0.62, "H12": 0.56, "H13": 0.07, "H14": 0.12, "H15": 0.56, "H16": 0.15}, "mean_basin_volumes_Å3": {"Ni": 9.2, "C": 9.2, "O": 17.7, "N": 13.7, "H": 4.0}}, "ground_state": {"method": "r²SCAN+rVV10", "program": "our DFT code", "energy_above_hull_meV_per_atom": 153, "magnetic_order": "ferromagnetic", "kind_of_order_is_decided_in_this_method": false}, "notes_on_the_results": {"notes": ["The remaining notes are on the crystal's structure and ground state.", "Its volume ends 7% smaller than in the measured structure from which it began. The calculation leaves out thermal and zero-point expansion.", "The magnetic order is undecided, since the lowest states are too close to rank with confidence. The spins lie 8.6 Å or more apart and hardly couple, so they would be paramagnetic at all but the lowest temperatures."]}, "run_times": {"this_property": ["Our DFT code, r²SCAN+rVV10 single point with Bader charges (77 atoms, 64 k-points, spin-polarised): 2.1 min on 16 vCPUs (AMD EPYC)."]}}